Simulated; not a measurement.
{"series": "decomposition of an adsorbed fragment, as the crystal changes (reaction: SiH₃* → SiH₂* + H*; face: (001)-2×1; cover of the other sites: none; site: the two atoms of one dimer; other atom's group: H; strain: strained by −1.5% in its plane)", "what_changes": "the crystal", "about": "These values are gathered from the members' own records, and the series may have further members that aren't given here. A pair of members is compared in the methods that have both. The methods disagree on it if two put it in opposite orders, each by more than any stated margin, and it's otherwise too close to tell if one is within that margin. Signs are counted likewise. A percentage is null where the mean size is within the margin. Agreement between methods doesn't show that they're right.", "quantities": [{"quantity": "the reaction energy, in eV", "methods_and_checks": ["Plane-wave PAW DFT on slabs in the DFT code, with no zero-point terms. A learned potential proposed the structures, r²SCAN+rVV10 converged them, and any other method is a single point on those. This sort of step missed our check against measurements. Against a barrier that we estimated from the measured lifetime of SiH₃ on Si(001) and an assumed prefactor, with zero-point terms added and the lowest of our mechanisms, r²SCAN+rVV10 was 0.34 eV too low (36% of its size). On the same structures the error was 0.34 eV (37%) in HSE06-D3(BJ), 0.53 eV (56%) in rev-vdW-DF2, 0.40 eV (43%) in RPBE. RPBE has no dispersion term, so can put a state that dispersion binds, as it does a large adsorbed molecule, far too high. The methods' agreement is therefore also counted without it."], "members": [{"member": "Ge, at the two atoms of one dimer (Ge–SiH₃ and Ge–H)", "note": "Its own record lists a doubt.", "r²SCAN+rVV10": -0.28, "HSE06-D3(BJ)": -0.23, "rev-vdW-DF2": -0.08, "RPBE": 0.01}, {"member": "Si, at the two atoms of one dimer (Si–SiH₃ and Si–H)", "note": "Its own record lists a doubt.", "r²SCAN+rVV10": -0.94, "HSE06-D3(BJ)": -0.88, "rev-vdW-DF2": -0.79, "RPBE": -0.7}], "agreement": {"margin": 0.03, "all methods but RPBE": {"on_each_member's_sign": {"agree": 2, "disagree": 0}, "on_each_pair's_order": {"agree": 1, "disagree": 0}}, "all methods": {"on_each_member's_sign": {"agree": 1, "disagree": 0, "too_close_to_tell": 1}, "on_each_pair's_order": {"agree": 1, "disagree": 0}}, "HSE06-D3(BJ) against r²SCAN+rVV10": {"on_each_member's_sign": {"agree": 2, "disagree": 0}, "on_each_pair's_order": {"agree": 1, "disagree": 0}, "mean_difference": 0.055, "mean_absolute_difference_as_percent_of_the_mean_size": 9.0, "mean_absolute_difference_in_changes_between_members_as_percent_of_their_mean_size": 1.5}, "rev-vdW-DF2 against r²SCAN+rVV10": {"on_each_member's_sign": {"agree": 2, "disagree": 0}, "on_each_pair's_order": {"agree": 1, "disagree": 0}, "mean_difference": 0.175, "mean_absolute_difference_as_percent_of_the_mean_size": 28.7, "mean_absolute_difference_in_changes_between_members_as_percent_of_their_mean_size": 7.6}, "RPBE against r²SCAN+rVV10": {"on_each_member's_sign": {"agree": 1, "disagree": 0, "too_close_to_tell": 1}, "on_each_pair's_order": {"agree": 1, "disagree": 0}, "mean_difference": 0.265, "mean_absolute_difference_as_percent_of_the_mean_size": 43.4, "mean_absolute_difference_in_changes_between_members_as_percent_of_their_mean_size": 7.6}}}]}